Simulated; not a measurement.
{"material": "amorphous Ge₂₇Sb₇Se₅₆Te₁₀", "family": "infrared chalcogenide glasses", "design": {"base": "Se", "second": "Ge", "second_percent": 27, "third": "Te", "third_percent": 10, "fourth": "Sb", "fourth_percent": 7}, "nominal_atomic_percent": {"Ge": 27.0, "Sb": 7.0, "Se": 56.0, "Te": 10.0}, "method": "One cell of this glass, which learned potentials quenched from the melt and DFT then relaxed. One cell's values scatter about the glass's. The melts were cooled under a load, which was chosen to bring six trial glasses near their measured densities. So fast a quench leaves more disorder than a real glass has, and the composition may really crystallise or unmix. VASP then calculated the cells in r²SCAN+rVV10 at one k-point, without spin. A cell counts as relaxed if no force is over 0.15 eV/Å. A learned potential proposes how the ions follow a strain or a field, and directions in which it slides are pinned. That can leave one cell's modulus a fifth too high. The moduli are Voigt's averages, an upper bound. Neighbours are counted within 0.4 Å of the sum of their covalent radii but not across four-membered rings, and their means are over the atoms. The mean bond length averages each kind of bond's median. The formation energy is from the elements' crystals and molecules, whose runs had their own cutoff and k-meshes, with no correction. The electrons' responses are plain r²SCAN's. The spectrum is of independent electrons on a finer mesh, with the empty bands raised by HSE06's shift. Tauc's line is fitted where α is 100,000 to 400,000 per cm. The index is at 1550 nm, from that spectrum alone. The index leaves out the defects' absorption, below the Tauc gap or under 0.25 eV in r²SCAN. A nearly gapless cell's index can be a fifth from the others'.", "check_against_measurements": {"summary": "Against measurements on chalcogenide films and glasses, this method's mean error, and its root-mean-square error in a change, were: density 3% low and 4% (32 cases, and 1 with no value); Young's modulus 14% low and 20% (32 cases); index 7% high and 11% (18 cases); dielectric constant κ 4% high and 24% (8 cases, and 2 with no value); Tauc gap 22% low and 29% (27 cases). Over amorphous materials of all sorts, they were 1% high and 2% for 50 bond lengths, and 1% high and 13% for 53 coordination numbers. Between like materials the Tauc gap did no better than predicting no change. There were too few cases to judge dielectric constant κ. No formation energy or thermal conductivity was compared.", "properties": {"density": {"bar": "met", "least_change_taken_as_resolved": "10%"}, "Young's modulus": {"bar": "missed, with an error in a change of 20%, against a bar of 13% and 44% for predicting no change", "least_change_taken_as_resolved": "22%"}, "refractive index": {"bar": "missed, with an error in a change of 11%, against a bar of 3.5% and 22% for predicting no change", "least_change_taken_as_resolved": "13%"}, "mean bond length": {"bar": "missed, with an error in a change of 2.7% among films, against a bar of 2% and 22% for predicting no change", "least_change_taken_as_resolved": "4%"}, "mean coordination number": {"bar": "missed, with an error in a change of 13% (15% among films), against a bar of 10% and 69% for predicting no change", "least_change_taken_as_resolved": "17%"}}, "failed": {"Tauc gap, between like materials": "an error in a change of 29%, against a bar of 9% and 24% for predicting no change"}}, "atoms_in_the_cell": {"Ge": 27, "Sb": 8, "Se": 57, "Te": 10}, "density_g_per_cm3": 4.409, "youngs_modulus_gpa": 13.229, "mean_coordination": 2.608, "mean_bond_length_angstrom": 2.458, "formation_energy_ev_per_atom": -0.166, "static_dielectric_constant": 10.229, "refractive_index": 2.652, "tauc_gap_ev": 1.437, "bulk_modulus_gpa": 11.582, "shear_modulus_gpa": 5.051, "electronic_dielectric_constant": 6.719, "hse06_gap_between_levels_at_gamma_ev": 1.449, "failures": [], "structure_from_the_learned_potential": {"cubic_cell_side_angstrom": 14.809, "positions_angstrom": {"Ge": [[14.756, 2.761, 11.307], [12.438, 14.649, 10.886], [10.401, 0.943, 5.381], [14.269, 4.748, 3.576], [8.72, 8.761, 2.403], [11.443, 8.625, 8.304], [11.95, 12.51, 8.021], [2.629, 9.01, 5.449], [7.394, 5.45, 3.141], [4.085, 2.764, 2.735], [8.555, 8.242, 9.528], [6.294, 4.053, 0.182], [6.607, 3.001, 12.07], [5.613, 10.115, 3.557], [0.403, 14.663, 13.334], [1.642, 0.924, 4.469], [0.496, 8.973, 12.648], [11.319, 10.984, 1.371], [11.464, 3.059, 10.028], [10.447, 0.067, 1.794], [2.307, 6.345, 11.08], [5.382, 11.28, 12.305], [5.828, 7.902, 10.917], [6.049, 0.237, 10.044], [14.593, 6.87, 6.33], [2.297, 12.234, 13.922], [4.865, 12.018, 5.729]], "Sb": [[11.29, 4.66, 7.168], [10.898, 5.301, 1.264], [13.843, 8.233, 4.068], [2.782, 14.402, 7.744], [6.616, 12.51, 9.43], [10.6, 1.621, 13.693], [11.903, 9.073, 13.543], [13.231, 13.388, 5.045]], "Se": [[4.647, 12.591, 14.146], [8.246, 7.363, 4.242], [13.582, 10.453, 12.09], [14.464, 0.748, 9.992], [3.721, 0.561, 3.438], [10.396, 0.971, 10.439], [4.766, 4.033, 13.191], [8.941, 0.297, 3.564], [1.231, 13.823, 0.568], [0.886, 13.523, 4.22], [13.999, 13.535, 7.549], [11.951, 5.302, 3.666], [4.156, 4.465, 4.383], [0.777, 10.098, 4.408], [9.66, 7.517, 0.614], [7.603, 11.882, 11.81], [6.035, 2.15, 1.553], [6.45, 9.168, 8.995], [8.289, 3.818, 13.637], [5.002, 8.979, 12.844], [14.57, 4.473, 5.896], [2.253, 3.437, 1.308], [6.751, 9.778, 1.512], [10.008, 4.767, 9.461], [9.449, 7.609, 7.419], [7.451, 1.739, 8.809], [10.098, 10.463, 3.327], [1.133, 2.117, 13.247], [1.682, 8.585, 10.62], [6.55, 3.659, 9.791], [5.953, 6.066, 1.337], [2.047, 5.903, 13.415], [4.314, 8.168, 3.982], [8.995, 3.924, 2.31], [10.198, 10.982, 14.084], [7.933, 6.864, 11.339], [11.641, 2.083, 1.243], [12.824, 2.804, 8.133], [13.105, 9.492, 1.017], [9.453, 2.934, 6.141], [11.691, 12.466, 10.372], [12.653, 3.637, 12.027], [6.662, 0.679, 12.316], [9.097, 14.547, 14.687], [4.156, 11.986, 3.444], [1.396, 13.093, 11.87], [2.098, 7.136, 6.806], [6.405, 4.187, 4.934], [12.35, 10.355, 6.996], [4.445, 6.13, 10.103], [5.217, 14.136, 6.73], [4.239, 11.882, 10.309], [1.861, 1.81, 6.63], [6.932, 10.875, 5.399], [10.442, 9.472, 10.309], [12.736, 14.422, 13.254], [12.699, 1.135, 4.747]], "Te": [[9.932, 13.48, 6.66], [0.274, 2.369, 2.507], [0.868, 6.654, 2.633], [13.326, 6.875, 8.69], [3.612, 1.159, 9.878], [1.909, 9.789, 14.674], [12.476, 13.266, 1.819], [3.339, 10.655, 7.29], [1.114, 4.446, 9.659], [14.395, 6.603, 13.285]]}}, "structure_relaxed_by_dft": {"cubic_cell_side_angstrom": 14.859, "positions_angstrom": {"Ge": [[14.816, 2.823, 11.391], [12.56, 14.747, 10.955], [10.693, 0.89, 5.375], [13.363, 4.842, 3.332], [8.49, 8.809, 2.317], [11.443, 8.724, 8.408], [12.121, 12.589, 8.085], [2.511, 8.959, 5.498], [7.498, 5.367, 3.088], [4.313, 2.62, 2.686], [8.512, 8.349, 9.526], [6.391, 3.986, 0.103], [6.782, 3.093, 11.99], [5.496, 9.976, 3.656], [0.465, 14.818, 13.433], [1.849, 0.826, 4.366], [0.439, 8.95, 12.845], [11.273, 10.887, 1.254], [11.504, 3.109, 10.127], [10.678, 14.832, 1.812], [2.31, 6.339, 11.171], [5.385, 11.387, 12.321], [5.783, 8.009, 10.95], [6.162, 0.321, 9.961], [14.355, 6.983, 6.277], [2.283, 12.338, 14.0], [4.828, 11.857, 5.907]], "Sb": [[11.463, 4.787, 7.25], [10.977, 5.912, 1.472], [13.704, 8.485, 4.038], [2.813, 14.438, 7.769], [6.684, 12.594, 9.414], [10.733, 1.573, 13.792], [11.615, 8.97, 13.375], [13.52, 13.303, 5.081]], "Se": [[4.64, 12.702, 14.151], [7.987, 7.424, 4.177], [13.515, 10.3, 12.145], [14.576, 0.809, 10.061], [3.963, 0.412, 3.38], [10.509, 0.957, 10.475], [4.879, 3.977, 13.141], [9.187, 0.263, 3.592], [1.361, 14.016, 0.601], [1.142, 13.426, 4.335], [14.187, 13.579, 7.602], [11.425, 6.524, 3.914], [4.435, 4.227, 4.442], [0.826, 10.171, 4.395], [9.223, 7.574, 0.453], [7.62, 11.916, 11.826], [6.281, 2.069, 1.469], [6.387, 9.227, 8.978], [8.417, 3.889, 13.635], [4.933, 9.104, 12.862], [14.036, 4.637, 5.731], [2.487, 3.427, 1.391], [6.506, 9.849, 1.528], [10.001, 4.752, 9.614], [9.469, 7.725, 7.442], [7.505, 1.851, 8.674], [9.932, 10.517, 3.167], [1.194, 2.213, 13.317], [1.621, 8.58, 10.8], [6.541, 3.719, 9.7], [5.877, 5.875, 1.395], [2.146, 5.824, 13.499], [4.233, 8.024, 4.127], [9.265, 4.084, 2.181], [10.205, 11.069, 13.997], [7.905, 6.976, 11.36], [11.84, 1.99, 1.258], [12.942, 2.919, 8.276], [12.792, 9.106, 0.903], [9.854, 2.971, 5.963], [11.937, 12.531, 10.441], [12.702, 3.612, 12.167], [6.899, 0.753, 12.204], [9.267, 14.513, 14.793], [4.064, 11.862, 3.644], [1.337, 13.178, 11.948], [1.832, 7.06, 6.764], [6.702, 3.99, 4.897], [12.61, 10.394, 7.218], [4.434, 6.214, 10.145], [5.258, 14.015, 6.817], [4.299, 12.047, 10.309], [2.052, 1.753, 6.532], [6.875, 10.688, 5.495], [10.329, 9.703, 10.294], [12.847, 14.495, 13.322], [12.983, 0.989, 4.732]], "Te": [[10.13, 13.488, 6.671], [0.524, 2.324, 2.655], [0.437, 6.657, 2.74], [13.306, 6.947, 8.785], [3.7, 1.175, 9.898], [1.782, 9.946, 14.852], [12.617, 13.06, 1.816], [3.285, 10.476, 7.453], [1.085, 4.506, 9.72], [14.571, 6.559, 13.552]]}}, "run_times": ["melt and quench on a learned NEP in LAMMPS, and an anneal on PET-MAD-S 1.6, 6 runs (98 to 102 atoms): 1,030 to 1,077 s each on 4 vCPUs (AMD EPYC).", "r²SCAN+rVV10 relaxation in VASP, 6 runs (98 to 102 atoms): 949 to 1,748 s each on 16 vCPUs (AMD EPYC, Intel Xeon).", "r²SCAN response to a field in VASP, 4 runs (98 to 102 atoms): 1,381 to 2,532 s each on 16 vCPUs (AMD EPYC, Intel Xeon).", "r²SCAN+rVV10 force constants in VASP, 4 runs (98 to 102 atoms): 379 to 595 s each on 16 vCPUs (AMD EPYC, Intel Xeon).", "r²SCAN+rVV10 elastic constants in VASP, 6 runs (98 to 102 atoms): 771 to 1,339 s each on 16 vCPUs (AMD EPYC).", "HSE06 levels in VASP, 4 runs (98 to 102 atoms): 203 to 320 s each on 16 vCPUs (AMD EPYC, Intel Xeon).", "r²SCAN optical spectrum in VASP, 4 runs (98 to 102 atoms): 357 to 1,023 s each on 16 vCPUs (AMD EPYC, Intel Xeon)."]}